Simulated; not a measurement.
{"formula": "SrMoO4", "space_group": "I4_1/a", "property": "the optical frequencies, with the atoms that move in each", "method": {"name": "lattice dynamics at Γ, starting from the crystal as relaxed in revTPSS", "program": "VASP 6.6.1", "run_in": "revTPSS", "as_run": ["VASP calculated the vibrations at Γ from displacements in revTPSS, for the relaxed crystal."], "in_general": "The harmonic frequencies at the zone centre of the primitive cell are calculated in the ground state's own method and magnetic order, for a metal or an insulator. They leave out the longitudinal shift, anharmonicity and the rest of the zone, so they can't show that a crystal is stable. Against 15 or more crystals' measurements, r²SCAN's and HSE06's highest frequency was typically 2 or 3% off, more if soft. Our DFT code gives the force constants, or VASP the forces on displaced atoms, from which our own scripts take them. The scripts impose the crystal's symmetry and the acoustic sum rule, and find the modes."}, "notes": ["VASP calculated the vibrations at Γ from displacements in revTPSS, for the relaxed crystal."], "values": {"lowest_optical_vibration_at_Γ_in_cm⁻¹": 90, "highest_vibration_at_Γ_without_the_longitudinal_shift_in_cm⁻¹": 877}, "structure": {"origin_choice": 2, "cell": {"a": 5.426, "c": 12.002}, "sites": [["Sr", "4a", 0, 0.25, 0.125], ["Mo", "4b", 0, 0.25, 0.625], ["O", "16f", 0.1386, 0.0134, 0.7069]], "relaxed_in": "revTPSS", "starting_structure": "a measured one from the Crystallography Open Database"}, "notes_on_the_results": {"notes": ["Optical vibrations at Γ in cm⁻¹, each with the element that has the largest share of its kinetic energy: 90 (65% Mo), 111 (×2, 60% Sr), 126 (×2, 76% O), 135 (×2, 38% Mo), 149 (63% Sr), 157 (87% Sr), 158 (×2, 42% Sr), 183 (100% O), 228 (100% O), 230 (×2, 88% O), 254 (86% O), 308 (×2, 85% O), 315 (100% O), 320 (99% O), 357 (94% O), 370 (×2, 92% O), 388 (100% O), 389 (97% O), 773 (82% O), 781 (×2, 79% O), 790 (×2, 78% O), 826 (78% O), 876 (100% O), 877 (100% O). In a polar crystal these are the transverse frequencies.", "Each element's frequency in cm⁻¹, if one of its atoms moved in every primitive cell, all in step, with the other atoms held, as a root mean square over sites and directions: Sr 131, Mo 390 and O 492. The root mean square of all the frequencies at Γ, with the three acoustic ones as zero, is 436 cm⁻¹."]}, "run_times": {"this_calculation": ["VASP, revTPSS forces in one displaced cell for Γ phonons, 10 runs (12 atoms, 75 k-points): 90 s to 6.5 min each on 16 vCPUs, summing to 28 min."]}}